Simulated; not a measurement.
{"material": "Sr₅Ge₃ on GaAs(001)", "family": "metallic compounds on III–V and II–VI semiconductors", "design": {"semiconductor": "GaAs", "face": "(001)", "contact": "Sr5Ge3"}, "name": "Sr₅Ge₃ on GaAs(001)", "semiconductor": "GaAs", "semiconductor_face": "(001)", "contact": "Sr5Ge3", "contact_structure": "relaxed from COD 8101451", "contact_space_group": "I4/mcm", "spin": "none, so any magnetic order is left out", "terminating_element": null, "segregated_element": null, "method": "Periodic cells of alternating semiconductor and contact, each with two interfaces and its own orientation of the contact, which takes the strain. The learned potential PET-MAD chose each cell's endings and arrangement. Our DFT code then relaxed all but the semiconductor's middle in r²SCAN (PAW, 480 eV). A barrier joins r²SCAN's Fermi level to the bulk's HSE06 band edges through the electrostatic potential in that middle, with spin–orbit coupling in the valence edge. It and the interface energy are means of the cell's two interfaces. The interface energy is against the bulk semiconductor and the strained contact, whose strain energy is the learned potential's, at the chemical potentials given, which are in the middle of any range that is left free, and against the pure element for any added atoms. That with no reservoir has each cell at the potentials that favour it least, of those that the two crystals allow. A relaxation has settled once its forces are under 0.12 eV/Å and the next step promises under 0.03 eV, or once they are under 0.35 eV/Å and two steps have gained under 0.03 eV.", "check_against_measurements": {"summary": "This method failed its comparison with measurements on such contacts. Against 47 published barriers of cleanly laid contacts on III–V crystals, nearly all pure metals and two on an antimony-covered face, it was 0.30 eV off (root mean square), and 0.19 eV too low on average. The difference between two contacts on one crystal was 0.22 eV off, which is worse than the 0.17 eV of predicting none, though the difference between two semiconductors under one metal did beat that. These compounds, the ordered alloys and interface energies are unchecked. So these values are this method's, and aren't known to be a real contact's.", "properties": {}}, "notes": ["arsenic's chemical potential is against its layers as r²SCAN relaxed them, which lie much further apart than in grey arsenic", "every interface is clean and at 0 K; the search lets the outer 3 to 4 Å of each crystal mix, which for a reactive metal can take up most or all of the contact, as that may be only 11 Å thick", "the search is short and can miss the lowest arrangement, and the barriers have no image lowering or band bending", "the k-mesh is shifted to leave out the zone's centre, so states at a band's very edge aren't sampled; a negative barrier means that the Fermi level lies in the band, and its size is rough", "VASP supplied the band edges' small steps from the k-mesh to the true extrema, and the spin–orbit shift"], "caution": "Some of these results are doubtful; see the notes after them.", "electron_barrier_eV": 0.82, "hole_barrier_eV": 0.41, "hse06_band_gap_eV": 1.23, "interface_energy_J_per_m2": -0.85, "interface_energy_with_no_reservoir_J_per_m2": -0.31, "values_are": "means over the cells", "cells_without_a_result": 0, "barrier_standard_error_eV": 0.14, "barrier_standard_error_is": "from the 0.14 eV by which such a contact's cells usually scatter", "chemical_potentials_against_the_elements_eV": {"Ga": -0.45, "As": -0.45, "Sr": -0.53, "Ge": -0.89}, "cells": [{"contact_face": "(001)", "contact_strains_percent": [-1.7, -1.7], "area_angstrom2": 64.3, "formula": "As38Ga34Ge8Sr18", "electron_barrier_eV": 0.82, "hole_barrier_eV": 0.41, "interface_energy_J_per_m2": -0.85, "k_mesh": [4, 4, 1], "largest_force_eV_per_angstrom": 0.053, "relaxation_settled": true, "thickest_mixed_layer_angstrom": 2.1, "contact_atoms": 26, "contact_atoms_over_3.6_angstrom_from_the_semiconductors": 6, "structure_from_the_learned_potential": {"lattice_angstrom": [[8.019, 0.0, 0.0], [0.0, 8.019, 0.0], [-0.054, 0.241, 38.358]], "species": ["Ge", "Ge", "As", "Ga", "Sr", "Sr", "Sr", "Sr", "As", "As", "As", "As", "Ga", "Ga", "Ga", "Ga", "As", "As", "As", "As", "Ga", "Ga", "Ga", "Ga", "As", "As", "As", "As", "Ga", "Ga", "Ga", "Ga", "As", "As", "As", "As", "Ga", "Ga", "Ga", "Ga", "As", "As", "As", "As", "Ga", "Ga", "Ga", "Ga", "As", "As", "As", "As", "Ga", "Ga", "Ga", "Ga", "As", "As", "As", "As", "Ga", "Ga", "Ga", "Ga", "As", "As", "As", "As", "Ga", "Ga", "Ga", "Ga", "As", "As", "As", "As", "Sr", "Sr", "Sr", "Sr", "Ga", "As", "Ge", "Ge", "Sr", "Sr", "Sr", "Sr", "Ge", "Ge", "Ge", "Sr", "Sr", "Ge", "Sr", "Sr", "Sr", "Sr"], "cartesian_positions_angstrom": [[0.081, 8.007, -15.647], [3.943, 3.942, -15.513], [7.652, 5.799, -14.685], [4.169, 1.802, -14.388], [1.909, 7.897, -12.863], [1.942, 4.07, -12.87], [6.126, 7.906, -12.758], [5.985, 4.123, -12.722], [4.002, 2.002, -11.588], [0.004, 2.005, -11.531], [3.978, 6.018, -11.427], [0.028, 5.996, -11.249], [6.038, 1.993, -10.006], [1.97, 1.997, -10.008], [5.982, 6.016, -9.883], [2.04, 6.015, -9.858], [5.995, 3.974, -8.52], [5.998, 0.025, -8.51], [2.033, 3.97, -8.511], [2.026, 0.033, -8.504], [0.005, 3.991, -7.116], [0.004, 0.013, -7.106], [4.013, 3.984, -7.079], [4.011, 0.022, -7.077], [4.011, 6.012, -5.68], [4.013, 2.003, -5.646], [8.019, 6.01, -5.694], [8.018, 2.004, -5.671], [6.015, 2.005, -4.253], [6.015, 6.015, -4.253], [2.005, 2.005, -4.253], [2.005, 6.015, -4.253], [6.015, 4.01, -2.835], [6.015, 0.0, -2.835], [2.005, 4.01, -2.835], [2.005, 0.0, -2.835], [0.0, 0.0, -1.418], [0.0, 4.01, -1.418], [4.01, 0.0, -1.418], [4.01, 4.01, -1.418], [0.0, 2.005, 0.0], [0.0, 6.015, 0.0], [4.01, 2.005, 0.0], [4.01, 6.015, 0.0], [2.005, 6.015, 1.418], [2.005, 2.005, 1.418], [6.015, 6.015, 1.418], [6.015, 2.005, 1.418], [2.005, 0.0, 2.835], [2.005, 4.01, 2.835], [6.015, 0.0, 2.835], [6.015, 4.01, 2.835], [4.01, 4.01, 4.253], [4.01, 0.0, 4.253], [8.019, 4.01, 4.253], [8.019, 0.0, 4.253], [4.002, 6.013, 5.643], [4.005, 2.005, 5.673], [8.024, 6.013, 5.678], [8.021, 2.006, 5.697], [5.988, 6.018, 7.06], [2.027, 6.014, 7.089], [5.997, 2.002, 7.107], [2.019, 2.004, 7.125], [5.984, 4.039, 8.495], [5.973, 7.99, 8.496], [2.034, 7.995, 8.523], [2.036, 4.033, 8.531], [7.998, 7.989, 9.866], [7.998, 4.066, 9.878], [4.036, 3.987, 10.003], [4.019, 0.033, 10.004], [7.988, 2.014, 11.226], [8.013, 6.018, 11.448], [4.043, 1.996, 11.511], [4.042, 6.051, 11.604], [1.997, 3.926, 12.674], [1.85, 0.13, 12.756], [6.13, 0.118, 12.852], [6.109, 3.975, 12.866], [3.839, 6.256, 14.327], [0.365, 2.32, 14.71], [4.065, 4.124, 15.449], [7.921, 0.074, 15.619], [2.58, 1.541, 16.706], [1.355, 5.465, 16.674], [6.478, 2.69, 16.96], [5.436, 6.712, 16.967], [0.837, 3.27, 19.214], [3.098, 7.266, 19.161], [4.841, 1.031, 19.176], [3.969, 4.155, 19.182], [7.985, 0.138, 19.156], [7.1, 5.04, 19.117], [6.584, 2.827, 21.635], [5.37, 6.77, 21.628], [1.452, 5.61, 21.384], [2.499, 1.591, 21.358]]}, "structure_relaxed_in_r2scan": {"lattice_angstrom": [[8.019, 0.0, 0.0], [0.0, 8.019, 0.0], [-0.047, 0.268, 38.37]], "species": ["Ge", "Ge", "As", "Ga", "Sr", "Sr", "Sr", "Sr", "As", "As", "As", "As", "Ga", "Ga", "Ga", "Ga", "As", "As", "As", "As", "Ga", "Ga", "Ga", "Ga", "As", "As", "As", "As", "Ga", "Ga", "Ga", "Ga", "As", "As", "As", "As", "Ga", "Ga", "Ga", "Ga", "As", "As", "As", "As", "Ga", "Ga", "Ga", "Ga", "As", "As", "As", "As", "Ga", "Ga", "Ga", "Ga", "As", "As", "As", "As", "Ga", "Ga", "Ga", "Ga", "As", "As", "As", "As", "Ga", "Ga", "Ga", "Ga", "As", "As", "As", "As", "Sr", "Sr", "Sr", "Sr", "Ga", "As", "Ge", "Ge", "Sr", "Sr", "Sr", "Sr", "Ge", "Ge", "Ge", "Sr", "Sr", "Ge", "Sr", "Sr", "Sr", "Sr"], "cartesian_positions_angstrom": [[0.072, 7.971, -15.676], [3.92, 3.922, -15.528], [7.595, 5.802, -14.689], [4.141, 1.783, -14.425], [1.92, 7.92, -12.827], [1.973, 4.082, -12.808], [6.128, 7.931, -12.733], [5.972, 4.119, -12.685], [3.997, 1.997, -11.564], [0.006, 2.021, -11.53], [3.983, 6.05, -11.406], [0.028, 6.007, -11.279], [6.047, 1.996, -10.004], [1.963, 2.003, -10.004], [5.979, 6.022, -9.885], [2.045, 6.017, -9.865], [6.0, 3.979, -8.531], [6.003, 0.03, -8.518], [2.028, 3.976, -8.518], [2.018, 0.035, -8.513], [0.004, 3.994, -7.12], [0.003, 0.015, -7.108], [4.013, 3.986, -7.089], [4.008, 0.024, -7.089], [4.011, 6.014, -5.688], [4.013, 2.005, -5.654], [8.019, 6.013, -5.696], [8.018, 2.007, -5.674], [6.015, 2.005, -4.253], [6.015, 6.015, -4.253], [2.005, 2.005, -4.253], [2.005, 6.015, -4.253], [6.015, 4.01, -2.835], [6.015, 0.0, -2.835], [2.005, 4.01, -2.835], [2.005, 0.0, -2.835], [0.0, 0.0, -1.418], [0.0, 4.01, -1.418], [4.01, 0.0, -1.418], [4.01, 4.01, -1.418], [0.0, 2.005, 0.0], [0.0, 6.015, 0.0], [4.01, 2.005, 0.0], [4.01, 6.015, 0.0], [2.005, 6.015, 1.418], [2.005, 2.005, 1.418], [6.015, 6.015, 1.418], [6.015, 2.005, 1.418], [2.005, 0.0, 2.835], [2.005, 4.01, 2.835], [6.015, 0.0, 2.835], [6.015, 4.01, 2.835], [4.01, 4.01, 4.253], [4.01, 0.0, 4.253], [8.019, 4.01, 4.253], [8.019, 0.0, 4.253], [4.0, 6.014, 5.648], [4.002, 2.004, 5.677], [8.024, 6.014, 5.682], [8.022, 2.004, 5.699], [5.989, 6.015, 7.062], [2.026, 6.011, 7.094], [5.996, 1.998, 7.108], [2.017, 2.001, 7.131], [5.985, 4.034, 8.494], [5.978, 7.988, 8.502], [2.029, 7.992, 8.534], [2.032, 4.03, 8.536], [7.996, 7.973, 9.878], [7.995, 4.069, 9.878], [4.036, 3.975, 9.989], [4.021, 0.032, 9.999], [7.974, 2.017, 11.247], [7.996, 6.009, 11.437], [4.044, 1.988, 11.486], [4.045, 6.036, 11.605], [2.001, 3.916, 12.655], [1.846, 0.126, 12.738], [6.122, 0.118, 12.848], [6.094, 3.95, 12.839], [3.888, 6.246, 14.269], [0.416, 2.31, 14.716], [4.058, 4.126, 15.451], [7.928, 0.106, 15.655], [2.681, 1.517, 16.635], [1.331, 5.434, 16.657], [6.477, 2.712, 16.944], [5.402, 6.719, 16.95], [0.848, 3.296, 19.209], [3.089, 7.286, 19.162], [4.848, 1.029, 19.168], [3.966, 4.172, 19.175], [7.978, 0.141, 19.14], [7.082, 5.035, 19.12], [6.599, 2.86, 21.631], [5.266, 6.826, 21.715], [1.438, 5.616, 21.401], [2.507, 1.599, 21.334]]}}], "notes_on_the_results": {"notes": ["in cell 1 the two interfaces together are rich in the semiconductor's anions, as the search could choose among a face's endings and add atoms; a real contact with fewer to draw on could have another barrier", "in its cell the two crystals have mixed, so the interface isn't abrupt: the barrier there is that of the mixed layer found, and not of the contact's own crystal and face, and the interface energy includes the heat of that reaction, as far as this thin cell and short search let it go", "the search could add or remove atoms at the chemical potentials given, as if from a reservoir, and the interface energy includes what that gained; had the two crystals been their only source, with pure elements left over, the same cells would give −0.31 J/m², or less if those elements reacted in turn", "the calculated gap is 0.2 to 0.4 eV narrower than the measured one"]}, "run_times": ["structure search with the learned potential PET-MAD (98 atoms): 320 s on 16 vCPUs (Intel Xeon).", "r²SCAN relaxation in our DFT code (98 atoms): 101 s on 16 vCPUs (AMD EPYC).", "r²SCAN single point in our DFT code (98 atoms): 563 s on 16 vCPUs (AMD EPYC)."]}